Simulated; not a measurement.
{"formula": "Rb2BiNpO6", "space_group": "Fm-3m", "property": "effective masses", "method": {"name": "r²SCAN without spin–orbit coupling or phonons, as the bare bands' conductivity masses, averaged over each edge's carriers at 300 K", "program": "The DFT code and BoltzTraP2 26.3.1"}, "notes": ["The distance to the next band is the least at one k-point, among the states within 0.1 eV of the edge.", "Values are capped at 50 mₑ. A heavier mass is only rough, and the interpolation's noise can make it far too light.", "In reality an actinide's 5f bands are much changed by spin–orbit coupling and by correlation, which are left out, so the figures for any edge that is made of them are only a rough guide.", "Coordinates of k are in the reciprocal axes of the conventional cell.", "The remaining notes are on the crystal's structure and ground state.", "Where empty 5f levels set the gap, that in r²SCAN can be far narrower than a hybrid functional's, and we haven't tested it against measurement.", "With spin–orbit coupling a gap in r²SCAN is usually too narrow, so it needn't be nearer the real one than the gap without."], "caution": "Some of these results are doubtful; see the notes after them.", "values": {"electron_mass_mₑ": "over 50", "electron_density_of_states_mass_mₑ": 48, "effective_density_of_conduction_states_at_300_K_per_cm3": 8.5e+21, "conduction_bottom_at": "Γ", "distance_to_the_next_conduction_band_eV": 0.82, "hole_mass_mₑ": 6.4, "hole_density_of_states_mass_mₑ": 21, "effective_density_of_valence_states_at_300_K_per_cm3": 2.4e+21, "valence_top_at": "near k = (0.3, 0.3, 0.3)", "distance_to_the_next_valence_band_eV": 0.56}, "structure": {"cell": {"a": 8.726}, "sites": [["Rb", "8c", 0.25, 0.25, 0.25], ["Bi", "4a", 0, 0, 0], ["Np", "4b", 0.5, 0.5, 0.5], ["O", "24e", 0.2682, 0, 0]], "relaxed_in": "r²SCAN", "starting_structure": "a calculated one from the Alexandria database"}, "ground_state": {"method": "r²SCAN", "program": "dft", "energy_above_hull_meV_per_atom": 31, "magnetic_order": "none"}, "notes_on_the_results": {"notes": ["The conduction band comes within 0.02 eV of its bottom at a point near k = (0.3, 0.3, 0.3) too.", "Electrons, whose edge lies at Γ: 2100 mₑ in all directions. Their band comes within 0.02 eV of that edge at a point near k = (0.3, 0.3, 0.3), where the gap counts as direct. Their density-of-states mass, with all bands and valleys, is 48.4 mₑ. At the edge's own wavevector, the next band lies 1.03 eV higher. Among the states within 0.1 eV of the edge, that vertical distance falls to about 0.82 eV.", "HSE06 puts the valence top at Γ, so the holes' masses may differ from these.", "With spin–orbit coupling the conduction bottom is at X, so the electrons' masses may differ from these.", "The gap of these bands, 0.86 eV, is well under HSE06's with spin–orbit coupling, 1.74, so their edges may be other states than the real ones, or have other shapes."], "on_the_method": {"known_error": "We have no test on bands as narrow as its electrons' and holes', whose masses depend strongly on the functional, and whose real carriers often hop as small polarons."}}, "run_times": {"this_property": ["r²SCAN single point with band energies, 4 runs (10 atoms, 5×5×5 k-mesh): from 5 s (bands at 1 k-point) to 14 s (bands at 111 k-points) on 4 vCPUs (Intel Xeon), summing to 38 s.", "r²SCAN single point with band energies, 2 runs (10 atoms, 5×5×5 k-mesh, bands at 320 k-points): 8 to 10 s each on 16 vCPUs (AMD EPYC).", "BoltzTraP2, band interpolation and Boltzmann transport (10 atoms, 2 bands, 199 irreducible k-points): 3 s on 4 vCPUs (AMD EPYC).", "Together these used 7.5 vCPU-minutes."]}}